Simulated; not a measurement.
{"formula": "GaPH4Cl4", "space_group": "I4_1/a", "property": "effective masses", "method": {"name": "r²SCAN+rVV10 without spin–orbit coupling or phonons, as the bare bands' conductivity masses, averaged over each edge's carriers at 300 K", "program": "The DFT code and BoltzTraP2 26.3.1"}, "notes": ["A carrier's mass is the harmonic mean over directions.", "The distance to the next band is the least at one k-point, among the states within 0.1 eV of the edge.", "Spin–orbit coupling splits a degenerate valence top, and can make the holes' density-of-states mass lighter.", "Coordinates of k are in the reciprocal axes of the conventional cell.", "The remaining notes are on the crystal's structure and ground state.", "In a crystal of molecules, the gap in r²SCAN+rVV10 was typically 35 to 45% narrower than by G₀W₀ in our tests."], "caution": "Some of these results are doubtful; see the notes after them.", "structure": {"origin_choice": 2, "cell": {"a": 6.533, "c": 18.541}, "sites": [["Ga", "4a", 0, 0.25, 0.125], ["P", "4b", 0, 0.25, 0.625], ["H", "16f", 0.0981, 0.1072, 0.6689], ["Cl", "16f", 0.1177, 0.4929, 0.1946]], "relaxed_in": "r²SCAN+rVV10", "starting_structure": "a calculated one, made by putting other elements into a structure from the Materials Project or the Crystallography Open Database and relaxing it with the learned potential PET-OMat"}, "values": {"electron_mass_mₑ": 0.58, "electron_masses_by_direction_mₑ": {"in the ab plane": 0.69, "along c": 0.43}, "electron_density_of_states_mass_mₑ": 0.57, "effective_density_of_conduction_states_at_300_K_per_cm3": 1.1e+19, "conduction_bottom_at": "Γ", "distance_to_the_next_conduction_band_eV": 0.83, "hole_mass_mₑ": 6.0, "hole_masses_by_direction_mₑ": {"in the ab plane": 4.5, "along c": 18}, "hole_density_of_states_mass_mₑ": 9.6, "effective_density_of_valence_states_at_300_K_per_cm3": 7.5e+20, "valence_top_at": "zone-boundary point k = (0, 0, 1)", "distance_to_the_next_valence_band_eV": 0.0}, "ground_state": {"method": "r²SCAN+rVV10", "program": "dft", "energy_above_hull_meV_per_atom": 9, "magnetic_order": "none"}, "notes_on_the_results": {"notes": ["Two bands meet at the valence top, to within 5 meV.", "The remaining notes are on the crystal's structure and ground state.", "The crystal's relaxation moved far from the starting structure.", "The crystal lies 9 meV per atom above another structure of this formula, one from our own calculations in space group P2_1/m."], "on_the_method": {"known_error": "We have no test on crystals of molecules or on bands as narrow as its holes', whose masses depend strongly on the functional, and whose real carriers often hop as small polarons."}}, "run_times": {"this_property": ["r²SCAN+rVV10 single point with band energies, 6 runs (20 atoms, 32 k-points): from 7 s (bands at 21 k-points) to 46 s (bands at 320 k-points) on 16 vCPUs (Intel Xeon), summing to 2.0 min.", "r²SCAN+rVV10 single point with band energies (20 atoms, 32 k-points, bands at 1 k-point): 17 s on 4 vCPUs (Intel Xeon).", "BoltzTraP2, band interpolation and Boltzmann transport (20 atoms, 9 bands, 434 irreducible k-points): 11 s on 4 vCPUs (Intel Xeon).", "Together these used 33 vCPU-minutes."]}}